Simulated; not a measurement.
{"formula": "Ba3La3YSe8", "space_group": "R-3m", "property": "Bader charges", "method": {"name": "r²SCAN+rVV10, with Bader's analysis of the density", "program": "our DFT code", "known_error": "In our tests on over 100 crystals, our DFT code's and VASP's mean charges of an element differed by 0.01 e in the median, and by about 0.3 e at most, in perchlorates, where our DFT code's match a calculation with all the electrons."}, "notes": ["Sites are numbered by element in the order of the structure's list, and are given only where an element's atoms differ by 0.05 e or more.", "A Bader charge is not an oxidation state: in a salt it's usually smaller, and in an alloy it also counts how the atoms share the space.", "Our own script averages the atoms' charges, and gives any maximum of the density on a bond between two like atoms of a non-metal or metalloid to those atoms.", "Electrons between the atoms, as in an electride, count as an atom's unless the density has a maximum there."], "values": {"mean_charges_e": {"Ba": 1.35, "La": 1.74, "Y": 1.94, "Se": -1.4}, "charges_of_unlike_sites_e": {"Se1": -1.45, "Se2": -1.39}, "mean_basin_volumes_Å3": {"Ba": 28.5, "La": 23.2, "Y": 15.7, "Se": 39.2}}, "structure": {"cell": {"a": 8.695, "c": 22.524}, "sites": [["Ba", "9d", 0.5, 0, 0.5], ["La", "9e", 0.5, 0, 0], ["Y", "3a", 0, 0, 0], ["Se", "6c", 0, 0, 0.257], ["Se", "18h", 0.1604, 0.8396, 0.0724]], "relaxed_in": "r²SCAN+rVV10", "starting_structure": "a calculated one from the Alexandria database"}, "ground_state": {"method": "r²SCAN+rVV10", "program": "our DFT code", "energy_above_hull_meV_per_atom": 48, "magnetic_order": "none"}, "notes_on_the_results": {"notes": ["The remaining notes are on the crystal's structure and ground state.", "The ground state's Fermi level lies about 0.8 eV above a gap of about 1.9 eV, with 2 electrons between them for every 15 atoms."]}, "run_times": {"this_property": ["Our DFT code, r²SCAN+rVV10 single point with Bader charges (15 atoms, 6×6×6 k-mesh): 24 s on 16 vCPUs (AMD EPYC)."]}}